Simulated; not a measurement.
{"series": "dissociative adsorption, as the crystal changes (reaction: Zn(C₂H₅)₂(g) → ZnC₂H₅* + C₂H₅*; face: (11-20); cover of the other sites: none; site: two bonded surface atoms)", "what_changes": "the crystal", "about": "These values are gathered from the members' own records, and the series may have further members that aren't given here. A pair of members is compared in the methods that have both. The methods disagree on it if two put it in opposite orders, each by more than any stated margin, and it's otherwise too close to tell if one is within that margin. Signs are counted likewise. A percentage is null where the mean size is within the margin. Agreement between methods doesn't show that they're right.", "quantities": [{"quantity": "the adsorption energy, in eV", "methods_and_checks": ["Plane-wave PAW DFT on slabs in VASP 6.6.1, with no zero-point terms. A learned potential proposed the structures, r²SCAN+rVV10 converged them, and any other method is a single point on those. This sort of step missed our check against measurements. Against 3 measured activation energies of hydrides' and HCl's sticking on Si(001) and Ge(001), with zero-point terms added and the lowest of our mechanisms for each, r²SCAN+rVV10 was off by 0.33 eV on average (98% of their mean size), and too low in each. On the same structures the error was 0.26 eV (77%) in HSE06-D3(BJ), 0.21 eV (62%) in rev-vdW-DF2, 0.19 eV (57%) in RPBE. An apparent activation energy of sticking is only a rough measure of the saddle's energy from the gas. These checks, and any counts of repeated searches, are from calculations in our DFT code, another code. On our DFT code's structures for 81 cases, VASP's barriers and energies differed from that code's by a mean 0.016 eV in r²SCAN+rVV10 (1.4% of their mean size), by 0.009 eV or less in HSE06-D3(BJ) and RPBE (under 1%), and by 0.031 eV in rev-vdW-DF2 (3%). In the 38 quickest of 64 cases that were repeated whole, r²SCAN+rVV10's values differed by a median 0.013 eV (1%). But three of those searches ended with another path or site, and had values up to fourfold, or 1.5 eV, apart. RPBE has no dispersion term, so can put a state that dispersion binds, as it does a large adsorbed molecule, far too high. The methods' agreement is therefore also counted without it."], "members": [{"member": "AlN, at two bonded surface atoms (bare Al and bare N)", "note": "Its own record lists a doubt. In its lowest product a fragment is also bonded to a further atom of the surface, and other members may have missed such a form.", "r²SCAN+rVV10": -2.32, "HSE06-D3(BJ)": -2.47, "rev-vdW-DF2": -1.91, "RPBE": -0.52}, {"member": "GaN, at two bonded surface atoms (bare Ga and bare N)", "r²SCAN+rVV10": -2.07, "HSE06-D3(BJ)": -2.08, "rev-vdW-DF2": -1.56, "RPBE": -0.11}], "agreement": {"margin": 0.03, "all methods but RPBE": {"on_each_member's_sign": {"agree": 2, "disagree": 0}, "on_each_pair's_order": {"agree": 1, "disagree": 0}}, "all methods": {"on_each_member's_sign": {"agree": 2, "disagree": 0}, "on_each_pair's_order": {"agree": 1, "disagree": 0}}, "HSE06-D3(BJ) against r²SCAN+rVV10": {"on_each_member's_sign": {"agree": 2, "disagree": 0}, "on_each_pair's_order": {"agree": 1, "disagree": 0}, "mean_difference": -0.08, "mean_absolute_difference_as_percent_of_the_mean_size": 3.6, "mean_absolute_difference_in_changes_between_members_as_percent_of_their_mean_size": 56.0}, "rev-vdW-DF2 against r²SCAN+rVV10": {"on_each_member's_sign": {"agree": 2, "disagree": 0}, "on_each_pair's_order": {"agree": 1, "disagree": 0}, "mean_difference": 0.46, "mean_absolute_difference_as_percent_of_the_mean_size": 21.0, "mean_absolute_difference_in_changes_between_members_as_percent_of_their_mean_size": 40.0}, "RPBE against r²SCAN+rVV10": {"on_each_member's_sign": {"agree": 2, "disagree": 0}, "on_each_pair's_order": {"agree": 1, "disagree": 0}, "mean_difference": 1.88, "mean_absolute_difference_as_percent_of_the_mean_size": 85.6, "mean_absolute_difference_in_changes_between_members_as_percent_of_their_mean_size": 64.0}}}, {"quantity": "the reaction energy, in eV", "methods_and_checks": ["Plane-wave PAW DFT on slabs in VASP 6.6.1, with no zero-point terms. A learned potential proposed the structures, r²SCAN+rVV10 converged them, and any other method is a single point on those. This sort of step missed our check against measurements. Against 3 measured activation energies of hydrides' and HCl's sticking on Si(001) and Ge(001), with zero-point terms added and the lowest of our mechanisms for each, r²SCAN+rVV10 was off by 0.33 eV on average (98% of their mean size), and too low in each. On the same structures the error was 0.26 eV (77%) in HSE06-D3(BJ), 0.21 eV (62%) in rev-vdW-DF2, 0.19 eV (57%) in RPBE. An apparent activation energy of sticking is only a rough measure of the saddle's energy from the gas. These checks, and any counts of repeated searches, are from calculations in our DFT code, another code. On our DFT code's structures for 81 cases, VASP's barriers and energies differed from that code's by a mean 0.016 eV in r²SCAN+rVV10 (1.4% of their mean size), by 0.009 eV or less in HSE06-D3(BJ) and RPBE (under 1%), and by 0.031 eV in rev-vdW-DF2 (3%). In the 38 quickest of 64 cases that were repeated whole, r²SCAN+rVV10's values differed by a median 0.013 eV (1%). But three of those searches ended with another path or site, and had values up to fourfold, or 1.5 eV, apart. RPBE has no dispersion term, so can put a state that dispersion binds, as it does a large adsorbed molecule, far too high. The methods' agreement is therefore also counted without it."], "members": [{"member": "AlN, at two bonded surface atoms (bare Al and bare N)", "note": "Its own record lists a doubt. In its lowest product a fragment is also bonded to a further atom of the surface, and other members may have missed such a form.", "r²SCAN+rVV10": -1.98, "HSE06-D3(BJ)": -2.11, "rev-vdW-DF2": -1.72, "RPBE": -0.55}, {"member": "GaN, at two bonded surface atoms (bare Ga and bare N)", "r²SCAN+rVV10": -2.2, "HSE06-D3(BJ)": -2.22, "rev-vdW-DF2": -1.89, "RPBE": -0.72}], "agreement": {"margin": 0.03, "all methods but RPBE": {"on_each_member's_sign": {"agree": 2, "disagree": 0}, "on_each_pair's_order": {"agree": 1, "disagree": 0}}, "all methods": {"on_each_member's_sign": {"agree": 2, "disagree": 0}, "on_each_pair's_order": {"agree": 1, "disagree": 0}}, "HSE06-D3(BJ) against r²SCAN+rVV10": {"on_each_member's_sign": {"agree": 2, "disagree": 0}, "on_each_pair's_order": {"agree": 1, "disagree": 0}, "mean_difference": -0.075, "mean_absolute_difference_as_percent_of_the_mean_size": 3.6, "mean_absolute_difference_in_changes_between_members_as_percent_of_their_mean_size": 50.0}, "rev-vdW-DF2 against r²SCAN+rVV10": {"on_each_member's_sign": {"agree": 2, "disagree": 0}, "on_each_pair's_order": {"agree": 1, "disagree": 0}, "mean_difference": 0.285, "mean_absolute_difference_as_percent_of_the_mean_size": 13.6, "mean_absolute_difference_in_changes_between_members_as_percent_of_their_mean_size": 22.7}, "RPBE against r²SCAN+rVV10": {"on_each_member's_sign": {"agree": 2, "disagree": 0}, "on_each_pair's_order": {"agree": 1, "disagree": 0}, "mean_difference": 1.46, "mean_absolute_difference_as_percent_of_the_mean_size": 69.6, "mean_absolute_difference_in_changes_between_members_as_percent_of_their_mean_size": 22.7}}}]}